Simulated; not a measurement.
{"formula": "TaRhGa2", "space_group": "P4/mmm", "property": "orbital make-up of the electronic states", "method": {"name": "r²SCAN, with Löwdin's projections of the states", "program": "our DFT code", "known_error": "In our tests on 61 crystals, our DFT code and VASP agreed within 0.05 eV on a centre and 1 point on a share nine times in ten, but another choice of orbitals often changes a share by 10 to 60% of itself, and typically moves a centre by 0.1 eV, or by 0.3 for an early metal's d and 0.7 for a metal's p."}, "notes": ["Our DFT code projects the states on free atoms' orbitals, made orthogonal by Löwdin's method, and our own script averages over energy, so counts and shares are approximate.", "A shell's centre is the mean energy of the middle 80% of its filled states, over all its element's atoms, and its marks are the means around their 10% and 90% points. Its count includes its share of the bonds, so a formally empty shell has one too.", "Energies are from the Fermi level, and states are counted down to −12 eV, or −17 for Ta 5d, Ga 4s and Ga 4p. A shell may have gaps between its marks, so its centre is a mean and needn't be a level. Weight in a distant band can pull a mark far out, and the centre too.", "Densities of states are of both spins, and are converged to about 5%, except beside narrow peaks and in dips. Those at the Fermi level are averaged over about 0.1 eV, so beside a steep edge they take in its tail.", "The rest of the states lies in shells that aren't named, such as most elements' outer s, or in no orbital, as between the atoms. Most metals' empty p shells aren't projected on, so their neighbours' counts and shares take in part of that weight.", "These states are calculated without spin–orbit coupling, which would split Ta 5d."], "structure": {"cell": {"a": 2.951, "c": 6.83}, "sites": [["Ta", "1a", 0, 0, 0], ["Rh", "1b", 0, 0, 0.5], ["Ga", "2h", 0.5, 0.5, 0.2773]], "relaxed_in": "r²SCAN", "starting_structure": "a calculated one from the Alexandria database"}, "values": {"filled_shells": {"Ta 5d": {"electrons_per_atom": 4.1, "centre_eV": -2.64, "lower_mark_eV": -6.3, "upper_mark_eV": -0.7}, "Rh 4d": {"electrons_per_atom": 8.4, "centre_eV": -3.04, "lower_mark_eV": -5.6, "upper_mark_eV": -1.3}, "Ga 4s": {"electrons_per_atom": 1.0, "centre_eV": -7.87, "lower_mark_eV": -10.2, "upper_mark_eV": -4.1}, "Ga 4p": {"electrons_per_atom": 2.1, "centre_eV": -4.33, "lower_mark_eV": -8.5, "upper_mark_eV": -1.3}}, "states_at_the_fermi_level_per_eV_per_atom": 0.32, "mean_states_per_eV_per_atom_in_ranges_from_the_fermi_level": {"−1.5 to 0 eV": 0.47, "−0.3 to 0 eV": 0.31, "0 to 0.3 eV": 0.34, "0 to 1.5 eV": 0.53}, "shares_at_the_fermi_level_percent": {"Ta 5d": 39, "Rh 4d": 32, "Ga 4p": 20, "Ga 4s": 4, "the rest": 5}, "states_at_the_fermi_level_per_eV_per_atom_of_its_element": {"Ta 5d": 0.51, "Rh 4d": 0.41, "Ga 4s": 0.025, "Ga 4p": 0.13}}, "ground_state": {"method": "r²SCAN", "program": "our DFT code", "energy_above_hull_meV_per_atom": 104, "magnetic_order": "none"}, "notes_on_the_results": {"notes": ["Within 1.5 eV of the Fermi level the density of states, per eV and atom and averaged over about 0.1 eV, is highest (0.84) at +1.35 eV. Within 1.5 eV of the Fermi level it is lowest (0.29) at −0.30 eV."]}, "run_times": {"this_property": ["Our DFT code, r²SCAN single point with density of states (4 atoms, 720 k-points, 4,840-point k-mesh for the density of states): 15 s on 4 vCPUs (AMD EPYC)."]}}